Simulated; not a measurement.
{"formula": "BaWTeO5F2", "space_group": "P2_1/c", "property": "point defect", "of": {"defect": "O on F's site", "site": ["F", "4e", 0.4163, 0.0309, 0.5999]}, "method": {"name": "HSE06 supercell at one k-point, with the atoms held where r²SCAN left them after a search in PBEsol, and corrected for its size", "program": "VASP 6.6.1, with our DFT code for the band gap and the permittivities, and pydefect 0.10.1 for the correction", "known_error": "This sort of defect wasn't checked systematically, but donors' levels deeper than 0.1 eV were 0.3 eV from measured ones on average, and anion vacancies' 0.5 eV; it binds localised holes less deeply than our study in r²SCAN, by up to 2 eV in the widest gaps."}, "notes": ["Only the nearest neighbours are listed, so longer bonds may be left out.", "In such a compound of W, HSE06's gap may be too wide as well as too narrow, and the levels' depths err with it.", "The remaining notes are on the crystal's structure and ground state.", "In a wide-gap oxide of Ti, V, Nb, Ta, Mo or W, the gap in r²SCAN is typically 0 to 15% below the measured edge of absorption, by our tests."], "caution": "Some of these results are doubtful; see the notes after them.", "values": {"host_band_gap_eV": 4.53, "stable_charges": [1, -1], "transition_levels": [{"charges": "+1/-1", "above_valence_band_eV": 1.36, "below_conduction_band_eV": 3.17}]}, "structure": {"cell": {"a": 5.488, "b": 9.968, "c": 12.33, "beta": 115.14}, "sites": [["Ba", "4e", 0.0793, 0.044, 0.3378], ["W", "4e", 0.3875, 0.2349, 0.641], ["Te", "4e", 0.4287, 0.6114, 0.5714], ["O", "4e", 0.2657, 0.736, 0.7684], ["O", "4e", 0.2885, 0.0984, 0.15], ["O", "4e", 0.2925, 0.1617, 0.7588], ["O", "4e", 0.2897, 0.5147, 0.408], ["O", "4e", 0.4083, 0.2495, 0.9852], ["F", "4e", 0.0002, 0.6715, 0.9718], ["F", "4e", 0.4163, 0.0309, 0.5999]], "relaxed_in": "r²SCAN", "starting_structure": "a measured one from the Crystallography Open Database"}, "ground_state": {"method": "r²SCAN", "program": "our DFT code", "energy_above_hull_meV_per_atom": 0, "magnetic_order": "none"}, "notes_on_the_results": {"notes": ["Charges from +1 to −1 were calculated, in a supercell of 80 atoms whose images lie 11.0 Å apart. There, at one mean-value k-point, away from Γ, VASP relaxed ten defect structures with PBEsol, and then, with r²SCAN, the best at each charge that the defect held. A relaxation stops, often at its first step in the second functional, once it is predicted to gain under 4 meV more in the first or 8 meV in the second, and that gain is counted. One that runs out of steps may have up to 50 meV left. The size correction (after Kumagai and Oba) uses a static permittivity of 8 to 27 by axis. Of two sites it is on the one that is lowest at a charge of −1, by 0.16 eV in PBEsol. Its other charges were started only there, and on another site its levels may differ.", "VASP then ran HSE06 on four of the defect's structures and on the perfect cell, with the atoms held. Those are the states that were stable in r²SCAN or might become so, and the hybrid hasn't tested any other charge. The valence-band top is the perfect cell's highest level, moved by r²SCAN's step from its k-point to the true top, and the gap of 4.5 eV is HSE06's by our DFT code. These values leave out spin–orbit coupling, which narrows the ground state's gap by 0.05 eV.", "As the Fermi level rises through the gap, the defect's charge goes from +1 to −1. (+1/−1) lies 1.36 eV above the valence-band top and 3.17 eV below the conduction-band bottom. It takes more than one electron at once (negative U), and there the charge 0 lies 0.15 eV higher.", "Counting from the valence-band top, the study from r²SCAN's energies, in the same gap, has (+1/0) at 1.34 eV; (0/−1) at 1.36 eV. That study's energy at a charge of 0 isn't plain r²SCAN's, whose self-interaction tends to spread a carrier. The trapped hole's energy is taken from its orbital, as calculated in the same structure without that carrier.", "At a charge of −1, it has 1 W at 1.83 Å, 1 F at 2.52 Å and 2 Ba at 2.80 to 2.91 Å, where F had 1 W at 2.12 Å, 1 F at 2.50 Å and 2 Ba at 2.65 to 2.97 Å, and lies 0.3 Å off the site. At a charge of +1, it has 1 W at 1.76 Å, 1 F at 2.62 Å and 2 Ba at 2.79 to 3.09 Å, where F had 1 W at 2.12 Å, 1 F at 2.50 Å and 2 Ba at 2.65 to 2.97 Å.", "At a charge of −1, HSE06 leaves a force of 0.9 eV/Å, net of any in the perfect cell, on an atom, so that state might gain up to some tenths of an eV by relaxing. With self-interaction taken out, the study in r²SCAN traps a hole 1.36 eV from the valence-band top, at a charge of 0. Methods can differ by half an eV or more on such a carrier, even on one structure."]}, "run_times": {"this_property": ["Our DFT code, r²SCAN single point (40 atoms, 16 k-points): 24 s on 4 vCPUs (AMD EPYC).", "Our DFT code, HSE06 single point with band energies (40 atoms, 8 k-points, bands at 1 k-point): 5.1 min on 16 vCPUs (AMD EPYC).", "Our DFT code, r²SCAN single point with band energies (40 atoms, 45 k-points, bands at 4 k-points): 18 s on 16 vCPUs (AMD EPYC).", "Our DFT code, r²SCAN DFPT Γ-point phonons, permittivity and Born charges with their ground state (40 atoms, 16 k-points, further k-points of its own for the field's response): 2.2 min on 16 vCPUs (AMD EPYC).", "pydefect, finite-size charge corrections, 20 runs: 2 to 4 s each on 4 vCPUs (AMD EPYC), summing to 60 s.", "Its runs, timed or not, include those on the perfect crystal, and the semilocal search for the defect's structures."]}}